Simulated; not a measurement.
{"formula": "KTaO3", "space_group": "Pm-3m", "property": "sound speeds, the Debye temperature, and rough estimates of the thermal conductivity", "method": {"name": "Christoffel's equation for sound, starting from the crystal as relaxed in r²SCAN+rVV10", "program": "dft", "run_in": "r²SCAN+rVV10", "by_quantity": ["Debye temperature, longitudinal speed of sound, transverse speed of sound: r²SCAN+rVV10, from the elastic constants"], "in_general": "The elastic constants, from strained cells in the ground state's own method, give the speeds and the Debye temperature. Cahill's model gives the conductivity of a glass, and Slack's formula a rough one for the crystal, with no scattering calculated and the anharmonicity guessed from Poisson's ratio. In our test on 51 measured crystals, with r²SCAN's elastic constants, Slack's was typically off by a factor of 2.6, either way. The ground state's own program gives the stresses. Our own scripts fit the elastic constants to them, and apply the published formulas."}, "values": {"longitudinal_sound_speed_of_a_polycrystal_in_km/s": 7.5, "shear_sound_speed_of_a_polycrystal_in_km/s": 4.41, "Debye_mean_of_the_sound_speeds_in_km/s": 4.85, "highest_sound_speed_in_any_direction_in_km/s": 8.2, "lowest_sound_speed_in_any_direction_in_km/s": 3.92, "acoustic_impedance_of_a_polycrystal_in_MRayl": 52.9, "Debye_temperature_from_the_elastic_constants_in_K": 620, "least_lattice_thermal_conductivity_at_300_K_by_Cahill's_model_in_W/(m_K)": 1.31, "lattice_thermal_conductivity_at_300_K_by_Slack's_formula_in_W/(m_K)": 53.4}, "structure": {"cell": {"a": 3.981}, "sites": [["K", "1a", 0, 0, 0], ["Ta", "1b", 0.5, 0.5, 0.5], ["O", "3c", 0, 0.5, 0.5]], "relaxed_in": "r²SCAN+rVV10", "starting_structure": "a measured one from the Crystallography Open Database"}, "notes_on_the_results": {"notes": ["Sound, from the elastic constants by the DFT code's r²SCAN+rVV10: in a polycrystal 7.50 km/s lengthwise and 4.41 in shear, from a bulk modulus of 214 GPa, a shear modulus of 137 GPa and a density of 7.05 g/cm³. Its acoustic impedance is 52.9 MRayl.", "The three waves' speeds in km/s are 8.20, 3.92 and 3.92 along a. Over all directions they range from 3.92 to 8.20.", "Debye temperature: 620 K, from a mean speed of 4.85 km/s, which is over the single crystal's directions and weights the slowest waves most.", "Cahill's model gives 1.31 W/(m K) at 300 K for the conductivity that its lattice would have as a glass, which is roughly the least that it could have.", "Slack's formula gives 53 W/(m K) at 300 K, for 5 atoms in the primitive cell and a Grüneisen parameter of 1.43, which is only guessed from Poisson's ratio, 0.24. No scattering of phonons was calculated."]}, "run_times": {"this_calculation": ["r²SCAN+rVV10 relaxation in a fixed cell for the elastic constants, 2 runs (5 atoms, 250 k-points, 1 step): 8 to 20 s each on 4 vCPUs."]}}